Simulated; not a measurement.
{"formula": "VPd5Cu4", "space_group": "Pmma", "property": "orbital make-up of the electronic states", "method": {"name": "r²SCAN, with Löwdin's projections of the states", "program": "our DFT code", "known_error": "In our tests on 61 crystals, our DFT code and VASP agreed within 0.05 eV on a centre and 1 point on a share nine times in ten, but another choice of orbitals often changes a share by 10 to 60% of itself, and typically moves a centre by 0.1 eV, or by 0.3 for an early metal's d and 0.7 for a metal's p."}, "notes": ["Our DFT code projects the states on free atoms' orbitals, made orthogonal by Löwdin's method, and our own script averages over energy, so counts and shares are approximate.", "A shell's centre is the mean energy of the middle 80% of its filled states, over all its element's atoms, and its marks are the means around their 10% and 90% points. Its count includes its share of the bonds, so a formally empty shell has one too.", "Energies are from the Fermi level, and states are counted down to −12 eV, or −17 for V 3d. A shell may have gaps between its marks, so its centre is a mean and needn't be a level. Weight in a distant band can pull a mark far out, and the centre too.", "Densities of states are of both spins, and are converged to about 5%, except beside narrow peaks and in dips. Those at the Fermi level are averaged over about 0.1 eV, so beside a steep edge they take in its tail.", "The rest of the states lies in shells that aren't named, such as most elements' outer s, or in no orbital, as between the atoms. Most metals' empty p shells aren't projected on, so their neighbours' counts and shares take in part of that weight.", "The remaining notes are on the crystal's structure and ground state.", "r²SCAN can give a metal moments that are too large, or that the real one lacks, and can choose the wrong order."], "caution": "The crystal's structure or ground state is in some doubt; see the notes after the results.", "structure": {"cell": {"a": 4.331, "b": 14.206, "c": 4.387}, "sites": [["V", "2e", 0.25, 0, 0.2128], ["Pd", "2f", 0.25, 0.5, 0.7186], ["Pd", "4k", 0.25, 0.1026, 0.7133], ["Pd", "4k", 0.25, 0.3011, 0.7162], ["Cu", "4k", 0.25, 0.2042, 0.2086], ["Cu", "4k", 0.25, 0.4012, 0.2131]], "relaxed_in": "r²SCAN", "starting_structure": "a calculated one from the Alexandria database"}, "values": {"filled_shells": {"V 3d": {"electrons_per_atom": 3.7, "centre_eV": -2.07, "lower_mark_eV": -4.8, "upper_mark_eV": -0.2}, "Pd 4d": {"electrons_per_atom": 9.4, "centre_eV": -2.96, "lower_mark_eV": -4.9, "upper_mark_eV": -0.8}, "Cu 3d": {"electrons_per_atom": 9.8, "centre_eV": -2.17, "lower_mark_eV": -3.9, "upper_mark_eV": -0.9}}, "states_at_the_fermi_level_per_eV_per_atom": 0.45, "mean_states_per_eV_per_atom_in_ranges_from_the_fermi_level": {"−1.5 to 0 eV": 1.62, "−0.3 to 0 eV": 0.55, "0 to 0.3 eV": 0.46, "0 to 1.5 eV": 0.47}, "shares_at_the_fermi_level_percent": {"V 3d": 33, "Pd 4d": 30, "Cu 3d": 14, "the rest": 22}, "states_at_the_fermi_level_per_eV_per_atom_of_its_element": {"V 3d": 1.51, "Pd 4d": 0.28, "Cu 3d": 0.16}}, "ground_state": {"method": "r²SCAN", "program": "our DFT code", "energy_above_hull_meV_per_atom": 23, "magnetic_order": "antiferromagnetic"}, "notes_on_the_results": {"notes": ["Within 1.5 eV of the Fermi level the density of states, per eV and atom and averaged over about 0.1 eV, is highest (2.33) at −1.20 eV. Within 1.5 eV of the Fermi level it is lowest (0.36) at +0.65 eV.", "The remaining notes are on the crystal's structure and ground state.", "The crystal's relaxation began in space group P4/mmm with 10 atoms in the primitive cell, and didn't keep that symmetry.", "Against the structure on which the magnetic orders were first compared, the lowest one's relaxation strains the crystal by up to 3.0% and shifts atoms by up to 0.18 Å."]}, "run_times": {"this_property": ["Our DFT code, r²SCAN single point with density of states (40 atoms, 96 k-points, 600-point k-mesh for the density of states, spin-polarised): 3.5 min on 16 vCPUs (AMD EPYC)."]}}